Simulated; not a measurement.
{"formula": "Nd3Cu4Ge4", "space_group": "Immm", "property": "plasma frequency and Fermi velocity", "method": {"name": "r²SCAN", "program": "Our DFT code and BoltzTraP2 26.3.1", "known_error": "In our tests on 28 metals, its plasma frequencies missed the measured ones by 13% in the median and were mostly too high, most of all in the magnets Fe and FeSn, at 1.7 and 2.6 times the measured."}, "notes": ["BoltzTraP2 interpolated the bands from 1178 irreducible k-points. The sums over the Fermi surface are at 300 K, without spin–orbit coupling. The plasma frequency is Drude's, unscreened. All electrons are taken to have one mean free path λ, which isn't calculated. Correlations that make electrons heavier are left out.", "The remaining notes are on the crystal's structure and ground state.", "Nd is calculated as trivalent, with its 4f electrons held in the core, so their moment and levels are left out. Its PAW file is pslibrary's, regenerated with an added f projector that was set by agreement with VASP."], "structure": {"cell": {"a": 4.31, "b": 6.71, "c": 14.272}, "sites": [["Nd", "2a", 0, 0, 0], ["Nd", "4j", 0.5, 0, 0.3662], ["Cu", "8l", 0, 0.3158, 0.3348], ["Ge", "4h", 0, 0.1873, 0.5], ["Ge", "4i", 0, 0, 0.2159]], "relaxed_in": "r²SCAN", "starting_structure": "a calculated one from the Materials Project"}, "values": {"plasma_frequency_eV": 3.04, "rms_fermi_velocity_1e5_m_per_s": 5.67, "resistivity_times_mean_free_path_1e-16_ohm_m2": 31.7, "lowest_plasma_frequency_eV": 2.48, "highest_plasma_frequency_eV": 3.72, "resistivity_times_mean_free_path_along_best_axis_1e-16_ohm_m2": 22.2, "resistivity_times_mean_free_path_along_worst_axis_1e-16_ohm_m2": 46.7}, "ground_state": {"method": "r²SCAN", "program": "our DFT code", "energy_above_hull_meV_per_atom": 15, "magnetic_order_without_4f_moments": "none"}, "notes_on_the_results": {"notes": ["The plasma frequency is 3.72 eV along a, 2.79 along b and 2.48 along c, with a root mean square of 3.04. On their own k-mesh, these sums have 0.21 states per eV and atom at the Fermi level.", "The resistivity times λ is 22.2 × 10⁻¹⁶ Ω m² along a, 35.5 along b and 46.7 along c, with a harmonic mean of 31.7."]}, "run_times": {"this_property": ["Our DFT code, r²SCAN single point with band energies, 7 runs (11 atoms, 240 k-points): from 11 s (bands at 77 k-points) to 45 s (bands at 1,178 k-points) on 16 vCPUs (AMD EPYC), summing to 2.6 min.", "BoltzTraP2, band interpolation and Boltzmann transport, 4 runs (11 atoms, 4 bands): from 3 s (77 irreducible k-points) to 9 s (1,178 irreducible k-points) on 4 vCPUs (AMD EPYC), summing to 19 s.", "Together these used 43 vCPU-minutes."]}}